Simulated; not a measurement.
{"formula": "Ti12NiAl3", "space_group": "P4/mmm", "property": "magnetic ground state among collinear orders", "method": {"name": "r²SCAN", "program": "dft", "known_error": "On metals with no moment on V to Ni or in an f shell in our tests, it told rightly whether a magnet has a net moment or is an antiferromagnet in 4 of 7, gave moments to 7 of 18 that have no magnetic order, and made weak magnets' moments several times too large. Its competing phases and elements may have used any of our builds. Put on one zero, their energies agreed within 0.13 meV per atom in nine of ten, but about one magnetic run in fifty ended in another state."}, "notes": ["The moments are spins alone, and a site's is that within a sphere whose radius is about 0.4 of its atom's shortest bond.", "A label such as Ti1 counts that element's sites, in the structure's order."], "caution": "Some of these results are doubtful; see the notes after them.", "structure": {"cell": {"a": 4.02, "c": 16.074}, "sites": [["Ti", "1a", 0, 0, 0], ["Ti", "1b", 0, 0, 0.5], ["Ti", "2g", 0, 0, 0.2437], ["Ti", "4i", 0, 0.5, 0.1189], ["Ti", "4i", 0, 0.5, 0.3736], ["Ni", "1c", 0.5, 0.5, 0], ["Al", "1d", 0.5, 0.5, 0.5], ["Al", "2h", 0.5, 0.5, 0.2446]], "relaxed_in": "r²SCAN", "starting_structure": "a calculated one from the Alexandria database"}, "values": {"magnetic_order": "antiferromagnetic", "kind_of_order_is_decided_in_this_method": true, "net_moment_μB_per_formula_unit": 0.0, "site_moments_μB": {"Ti1": [0.65, -0.65], "Ti2": [0.33, -0.33], "Ti3": [0.37, -0.37], "Ti4": [0.48, -0.48, 0.0], "Ti5": [0.58, -0.58, 0.0]}, "list_of_orders": [{"order": "the ground state's order (spins opposed in all of the Ti3–Ti4 pairs at 2.84 Å, all of the Ti2–Ti5 pairs at 2.85 Å, all of the Ti1–Ti3 pairs at 3.90 Å, half of the Ti1–Ti1 pairs at 4.02 Å, half of the Ti5–Ti5 pairs at 4.02 Å and none at 4.05 Å)", "energy_meV_per_magnetic_atom": -4.0}, {"order": "spins opposed in none of the Ti1–Ti1 pairs at 4.02 Å, none of the Ti5–Ti5 pairs at 4.02 Å and all at 4.05 Å", "energy_meV_per_magnetic_atom": -1.8}, {"order": "spins opposed in all of the Ti3–Ti4 pairs at 2.84 Å, all of the Ti1–Ti3 pairs at 3.90 Å, half of the Ti1–Ti1 pairs at 4.02 Å, half of the Ti5–Ti5 pairs at 4.02 Å and all at 4.05 Å (0.2 to 0.7 μB on only 7/12 of the Ti)", "energy_meV_per_magnetic_atom": -0.2}, {"order": "parallel spins (0.2 to 0.7 μB on only 5/12 of the Ti)", "energy_meV_per_magnetic_atom": 0}]}, "ground_state": {"method": "r²SCAN", "program": "dft", "energy_above_hull_meV_per_atom": 61}, "notes_on_the_results": {"notes": ["By their coarse meshes of k-points, the list's energies can be several meV off.", "Spins are parallel out to 2.77 Å, and opposed in all of the Ti3–Ti4 pairs at 2.84 Å and in all of the Ti3–Ti5 pairs at 2.90 Å. That leaves out the Ti atoms with smaller moments. DFT often gives a metal weak moments that the real one lacks, so this one's may not be real.", "This is the lowest state found from eight collinear starts. The list's distances and energies, per magnetic atom, are from rougher runs with fewer k-points, on the structure relaxed from parallel spins. With the two compared states relaxed and with the full k-points, this state lies 4.4 meV per magnetic atom below parallel spins. The list leaves out further states, from +3.8 up. The atoms that count as magnetic here are 7/12 of the Ti."]}}